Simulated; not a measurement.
{"formula": "Cs2PoOF4", "space_group": "Cmcm", "property": "refractive index and optical absorption", "method": {"name": "r²SCAN by independent particles, moved to HSE06's gap, without excitons, local fields, phonons or spin–orbit coupling", "program": "dft", "known_error": "In our tests on 54 crystals with direct gaps over 1.2 eV, it missed the refractive index measured below the gap by 3% on average, while Abbe numbers were about a quarter too high, and absorption near the edge was often only half the measured."}, "notes": ["If p, d or f levels of Po form a band edge, spin–orbit coupling mixes them, which can brighten a weak or forbidden transition, though not one that parity forbids.", "The onsets share the error of HSE06's gap. We have no test against measurement on compounds of Po or At, and in our tests on 56 of Tl, Pb or Bi, HSE06 without spin–orbit coupling missed the measured gap by 0.5 eV on average, and was usually too wide.", "Coordinates of k are in the reciprocal axes of the conventional cell.", "The remaining notes are on the crystal's structure and ground state.", "Nearly all the compounds of Po from which the hull is built are copies of like elements' compounds, so a missing competing phase is likelier than usual.", "Without spin–orbit coupling, the gap in r²SCAN of a compound of Pb, Bi or Po can be far wider than the real one, as it is in PbTe and Bi₂Te₃.", "With spin–orbit coupling a gap in r²SCAN is usually too narrow, so it needn't be nearer the real one than the gap without."], "caution": "Some of these results are doubtful; see the notes after them.", "values": {"refractive_index_at_long_wavelengths": 1.61, "electronic_permittivity": 2.6, "refractive_index_at_589_nm": 1.63, "refractive_index_at_589_nm_by_polarisation": {"along a": 1.62, "along b": 1.66, "along c": 1.61}, "birefringence_at_long_wavelengths": 0.04, "birefringence_at_589_nm": 0.045, "abbe_number": 47, "onset_of_direct_absorption_at_1_per_μm_eV": 6.42, "onset_above_band_gap_eV": 0.08, "onset_of_direct_absorption_at_10_per_μm_eV": 6.51, "direct_absorption_at_589_nm_per_μm": 0, "efficiency_of_an_ideal_solar_cell_0.5_μm_thick_by_direct_absorption_percent": 0.0}, "structure": {"cell": {"a": 6.885, "b": 14.626, "c": 7.241}, "sites": [["Cs", "4c", 0, 0.0588, 0.25], ["Cs", "4c", 0, 0.7447, 0.25], ["Po", "4c", 0, 0.3919, 0.25], ["O", "4c", 0, 0.2623, 0.25], ["F", "16h", 0.2265, 0.3922, 0.0419]], "relaxed_in": "r²SCAN", "starting_structure": "a guess, made by putting other elements into another crystal's structure, with its cell estimated from like compounds, by learned potentials and a fit to DFT's volumes"}, "ground_state": {"method": "r²SCAN", "program": "dft", "energy_above_hull_meV_per_atom": 9, "magnetic_order": "none"}, "notes_on_the_results": {"notes": ["Every transition is moved up by 1.06 eV, which makes the least direct gap 6.36 eV, as in HSE06. The band gap in HSE06 is 6.34 eV, and without phonons nothing is absorbed between the two.", "The transition across r²SCAN's least direct gap, at a point near k = (0, 1, 0.3), is weak: its Kane energy 2|p|²/m is 0.08 eV, as a mean over polarisations (0.25 along a, 0.00 along b and 0.00 along c). That is summed over the 2 transitions within about 0.03 eV of the lowest. The first transition at that point whose mean Kane energy is 1 eV or more lies 0.58 eV higher.", "The polarisations' onsets lie close together: their spread, from where one reaches 1 per μm to where all do, is 0.06 eV.", "Up to 13 eV, the mean ε₂, smoothed by 0.1 eV, has peaks of 3.3 at 7.2 eV, 2.8 at 7.8 eV, 3.2 at 9.1 eV and 3.3 at 9.7 eV.", "Spin–orbit coupling, which is left out, narrows the least direct gap by 0.56 eV, and may move the onsets by as much."]}, "run_times": {"this_property": ["HSE06 single point with band energies (16 atoms, 3×3×3 k-mesh, bands at 7 k-points): 42 s on 16 vCPUs (Intel Xeon).", "r²SCAN single point with independent-particle optics, 2 runs (16 atoms, 48 k-points): 54 s (1 k-point for the optics, 40 empty bands) and 19 min (68 empty bands, k·p interpolation between the k-points) on 4 vCPUs (Intel Xeon).", "Together these used 92 vCPU-minutes."]}}